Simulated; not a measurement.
{"series": "decomposition of an adsorbed fragment, as the reaction changes (crystal: Si; face: (001)-2×1; cover of the other sites: none; site: the two atoms of one dimer; other atom's group: H; top layers: with its top layer of Ge)", "what_changes": "the reaction", "about": "These values are gathered from the members' own records, and the series may have further members that aren't given here. A pair of members is compared in the methods that have both. The methods disagree on it if two put it in opposite orders, each by more than any stated margin, and it's otherwise too close to tell if one is within that margin. Signs are counted likewise. A percentage is null where the mean size is within the margin. Agreement between methods doesn't show that they're right.", "quantities": [{"quantity": "the barrier from the lowest earlier minimum on the surface to the saddle, in eV"}, {"quantity": "the largest rise on the whole way from the reactants to the products, any desorption included, in eV"}, {"quantity": "the reaction energy, in eV", "methods_and_checks": ["Plane-wave PAW DFT on slabs in VASP 6.6.1, with no zero-point terms. A learned potential proposed the structures, r²SCAN+rVV10 converged them, and any other method is a single point on those. This sort of step missed our check against measurements. Against a barrier that we estimated from the measured lifetime of SiH₃ on Si(001) and an assumed prefactor, with zero-point terms added and the lowest of our mechanisms, r²SCAN+rVV10 was 0.34 eV too low (36% of its size). On the same structures the error was 0.34 eV (37%) in HSE06-D3(BJ), 0.53 eV (56%) in rev-vdW-DF2, 0.40 eV (43%) in RPBE. These checks, and any counts of repeated searches, are from calculations in our DFT code, another code. On our DFT code's structures for 81 cases, VASP's barriers and energies differed from that code's by a mean 0.016 eV in r²SCAN+rVV10 (1.4% of their mean size), by 0.009 eV or less in HSE06-D3(BJ) and RPBE (under 1%), and by 0.031 eV in rev-vdW-DF2 (3%). In the 38 quickest of 64 cases that were repeated whole, r²SCAN+rVV10's values differed by a median 0.013 eV (1%). But three of those searches ended with another path or site, and had values up to fourfold, or 1.5 eV, apart. RPBE has no dispersion term, so can put a state that dispersion binds, as it does a large adsorbed molecule, far too high. The methods' agreement is therefore also counted without it."], "members": [{"member": "CH₃* → CH₂* + H*, at the two atoms of one dimer (Ge–CH₃ and Ge–H)", "note": "Its own record lists a doubt.", "r²SCAN+rVV10": 0.62, "HSE06-D3(BJ)": 0.67, "rev-vdW-DF2": 0.62, "RPBE": 0.78}, {"member": "NH₂* → NH* + H*, at the two atoms of one dimer (Ge–NH₂ and Ge–H)", "note": "Its own record lists a doubt.", "r²SCAN+rVV10": 0.4, "HSE06-D3(BJ)": 0.49, "rev-vdW-DF2": 0.39, "RPBE": 0.55}, {"member": "SH* → S* + H*, at the two atoms of one dimer (Ge–SH and Ge–H)", "note": "Its own record lists a doubt.", "r²SCAN+rVV10": -0.03, "HSE06-D3(BJ)": 0.0, "rev-vdW-DF2": -0.03, "RPBE": 0.12}, {"member": "SbH₂* → SbH* + H*, at the two atoms of one dimer (Ge–SbH₂ and Ge–H)", "note": "Its own record lists a doubt.", "r²SCAN+rVV10": -0.86, "HSE06-D3(BJ)": -0.82, "rev-vdW-DF2": -0.71, "RPBE": -0.58}, {"member": "SnH₃* → SnH₂* + H*, at the two atoms of one dimer (Ge–SnH₃ and Ge–H)", "note": "Its own record lists a doubt.", "r²SCAN+rVV10": -0.9, "HSE06-D3(BJ)": -0.85, "rev-vdW-DF2": -0.72, "RPBE": -0.63}], "agreement": {"margin": 0.03, "all methods but RPBE": {"on_each_member's_sign": {"agree": 4, "disagree": 0, "too_close_to_tell": 1}, "on_each_pair's_order": {"agree": 9, "disagree": 0, "too_close_to_tell": 1}}, "all methods": {"on_each_member's_sign": {"agree": 4, "disagree": 0, "too_close_to_tell": 1}, "on_each_pair's_order": {"agree": 9, "disagree": 0, "too_close_to_tell": 1}}, "HSE06-D3(BJ) against r²SCAN+rVV10": {"on_each_member's_sign": {"agree": 4, "disagree": 0, "too_close_to_tell": 1}, "on_each_pair's_order": {"agree": 9, "disagree": 0, "too_close_to_tell": 1}, "mean_difference": 0.052, "mean_absolute_difference_as_percent_of_the_mean_size": 9.3, "mean_absolute_difference_in_changes_between_members_as_percent_of_their_mean_size": 3.0}, "rev-vdW-DF2 against r²SCAN+rVV10": {"on_each_member's_sign": {"agree": 4, "disagree": 0, "too_close_to_tell": 1}, "on_each_pair's_order": {"agree": 9, "disagree": 0, "too_close_to_tell": 1}, "mean_difference": 0.064, "mean_absolute_difference_as_percent_of_the_mean_size": 12.1, "mean_absolute_difference_in_changes_between_members_as_percent_of_their_mean_size": 12.3}, "RPBE against r²SCAN+rVV10": {"on_each_member's_sign": {"agree": 4, "disagree": 0, "too_close_to_tell": 1}, "on_each_pair's_order": {"agree": 10, "disagree": 0}, "mean_difference": 0.202, "mean_absolute_difference_as_percent_of_the_mean_size": 35.9, "mean_absolute_difference_in_changes_between_members_as_percent_of_their_mean_size": 8.8}}}]}